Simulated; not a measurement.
{"fragment": "MeCpH", "formula": "C6H8", "abbreviations": {"MeCpH": "1-methylcyclopentadiene, C6H8"}, "face": "Pt(111)", "about": "Part of a network of reactions for the thermal atomic layer deposition of Pt on itself. The slab was cut from the crystal at rev-vdW-DF2's lattice (a = 3.954 Å), and is 6.8 Å thick, with its lowest 50% of atoms held. In rev-vdW-DF2's tests of this slab with Cl, CO and an adatom, a finer k-mesh than the energies' moved an energy of adsorption by up to 0.02 eV (1.5%), a wider cell (where the site was the same) by 0.03 eV (1.7%), and more held layers by 0.04 eV (2.7%), where the percentages are of those energies' mean size.", "method": "Plane-wave PAW DFT. rev-vdW-DF2 made the structures and vibrations, from starts that learned potentials proposed, and r²SCAN+rVV10, optB88-vdW and RPBE are single points on those structures. optB88-vdW is close kin to rev-vdW-DF2, so their agreement shows little, and RPBE has no dispersion, so it binds large fragments too weakly. A star marks what is adsorbed. Each fragment is alone in its cell on a clean face, where a film that grows is crowded and rough. Energies are electronic, with no zero-point energy unless they say so. The slab is Pt76, with its lowest 38 atoms held, in a cell of 1.29 nm² by 25 Å, with a dipole correction. Its k-mesh is 2×2 shifted for structures and 3×3 shifted for energies, which are extrapolated from a Gaussian smearing of 0.2 eV. Each energy had a search for lower electronic states. rev-vdW-DF2's also tested for a magnet, and the other methods have spin only where it found one. Free molecules and solids were relaxed in rev-vdW-DF2 too, in cells and meshes of their own, and each method has one cutoff for them and the slab. Atoms count as bonded within 1.22 times the sum of their covalent radii plus 0.1 Å, and hollows of different stacking aren't told apart. Wavenumbers are with the slab held still, so by the reduced mass the stretch of a bond to one of its atoms is too low, by up to about half where that atom is much the lighter.", "search": "The learned potential PET-MAD relaxed 112 starts, which were made by docking it at random sites. It then tried 96 changes to the lowest. Another learned potential relaxed 144 more starts. DFT relaxed 4 of the proposed structures.", "known_errors": ["Against 9 binding energies of H, O and small molecules on Ru, Rh and Ir, derived from measurements, the mean absolute error was 0.33 eV (29% of the mean size) in rev-vdW-DF2, 0.49 (43%) in r²SCAN+rVV10, 0.33 (29%) in optB88-vdW and 0.29 (25%) in RPBE. In rev-vdW-DF2, all of them were too strong. RPBE's error is mostly that of NH₃ and two alkanes, which it binds too weakly or not at all. In rev-vdW-DF2, 7 differences between them of over 0.2 eV (0.61 on average) were 25% off, and 100% had the right sign. So rev-vdW-DF2 missed our pass mark (0.2 eV and 25%, with differences under 50% off and 85% right in sign). Trends between faces are barely tested. No measured case had a halogen, a precursor or a large ligand, or was on Mo or a compound.", "A random 75 early fragments were searched again, about three times as hard and from another seed. In rev-vdW-DF2 that found a state over 0.1 eV lower (3% of a mean formation energy) in 6 of them, by at most 0.8 eV. The larger ones among them had had about 50 to 65 starts on PET-MAD, where later ones have 112."], "first_starts_that_became_something_else_on_PET-MAD": {"cyclo[C(CH3)CCHCHCH2]* + H*": 4, "cyclo[CCH(CH3)CH2CHCH]*": 1, "cyclo[C(CH3)CH2CCHCH]* + H*": 1}, "adsorption_energy_eV": {"reaction": "MeCpH(g) → MeCpH*", "rev-vdW-DF2": -2.42, "r²SCAN+rVV10": -2.9, "optB88-vdW": -2.32, "RPBE": -0.7, "range": "2.20 eV, 106% of their mean size (0.58 eV without RPBE)", "signs": "agree"}, "formation_energy_eV": {"reaction": "6 CH4(g) → MeCpH* + 8 H2(g)", "rev-vdW-DF2": 4.06, "r²SCAN+rVV10": 4.42, "optB88-vdW": 4.13, "RPBE": 6.43, "range": "2.37 eV, 50% of their mean size (0.36 eV without RPBE)", "signs": "agree"}, "desorption": {"about": "Whole, by detailed balance with an ideal gas, assuming that every collision sticks with no barrier, on 15 sites a nm². It may react sooner. The adsorbate's atoms vibrate harmonically on a rigid slab, with imaginary modes and those under 50 cm⁻¹ raised to that, which understates the entropy of what is loosely bound.", "°C": [200, 300, 400], "rev-vdW-DF2_zero_point_change_on_adsorbing_eV": 0.04, "free_energy_of_adsorption_at_10_Pa_eV": {"rev-vdW-DF2": [-0.93, -0.63, -0.32], "r²SCAN+rVV10": [-1.41, -1.11, -0.8], "optB88-vdW": [-0.83, -0.53, -0.22]}, "log10_rate_constant_per_s": {"rev-vdW-DF2": [-5.9, -1.6, 1.4], "r²SCAN+rVV10": [-11.1, -5.8, -2.1], "optB88-vdW": [-4.9, -0.7, 2.2], "range": [6.2, 5.1, 4.3]}, "unbound_at_this_structure_or_too_weakly_bound_for_a_rate_in": ["RPBE"]}, "in_rev-vdW-DF2": {"bonded": "C to 1 Pt (×4)", "bonds_to_the_slab_Å": {"C5–Pt(s)": [2.21], "C6–Pt(s)": [2.24], "C8–Pt(s)": [2.11], "C10–Pt(s)": [2.1]}, "own_bonds_Å": {"C1–C5": 1.5, "C5–C6": 1.43, "C6–C8": 1.48, "C8–C10": 1.51, "C5–C12": 1.52, "C10–C12": 1.53}, "bader_charge_e": 0.18, "bader_charges_e": {"C1": 0.03, "C5": -0.03, "C6": -0.07, "C8": -0.05, "C10": -0.04, "C12": 0.04}, "work_function_eV": {"clean": 5.95, "with_it": 4.85}, "d_band_centre_of_the_bonded_atoms_when_clean_eV": -2.18, "largest_move_of_a_slab_atom_Å": 0.25, "wavenumbers_cm-1": "87 124 157 197 233 282 311 353 431 478 579 611 735 810 844 878 891 914 915 966 985 997 1018 1113 1131 1205 1212 1249 1278 1353 1374 1396 1414 1430 2848 2908 2927 2967 2988 3008 3019 3050", "poses_and_their_eV_above_it_on_the_structures_mesh": [["C to 1 Pt (×4)", 0.0], ["C to 1 Pt (×4)", 0.05]], "structure_Å": "C1 0.00 0.00 3.06; H2 -0.60 0.88 2.78; H3 -0.56 -0.91 2.80; H4 0.13 0.03 4.16; C5 1.35 0.03 2.41; C6 2.14 -1.14 2.16; H7 1.80 -2.15 2.39; C8 3.58 -0.80 2.06; H9 4.29 -1.38 2.66; C10 3.64 0.71 2.12; H11 4.55 1.12 2.59; C12 2.31 1.16 2.74; H13 2.42 1.19 3.85; H14 1.97 2.16 2.43; Pt(s) 1.34 -0.34 0.23; Pt(s) 4.02 -1.43 0.09; Pt(s) 3.70 1.32 0.11"}, "run_times": ["a search for a fragment's poses with the learned potential PET-MAD (90 atoms): 797 s on 16 vCPUs (Intel Xeon).", "relaxations with a learned potential, and not DFT (90 atoms): 11 s on one shared H100.", "rev-vdW-DF2 relaxation of a slab, 5 runs (76 to 90 atoms): 85 to 933 s each on 16 vCPUs (AMD EPYC, Intel Xeon).", "rev-vdW-DF2 single point on a slab, with a search for lower electronic states, 3 runs (76 to 90 atoms): 26 to 526 s each on 16 vCPUs (AMD EPYC).", "r²SCAN+rVV10 single point on a slab, with a search for lower electronic states, 2 runs (76 to 90 atoms): 201 to 317 s each on 16 vCPUs (AMD EPYC).", "optB88-vdW single point on a slab, with a search for lower electronic states, 2 runs (76 to 90 atoms): 106 to 107 s each on 16 vCPUs (AMD EPYC).", "RPBE single point on a slab, with a search for lower electronic states, 2 runs (76 to 90 atoms): 69 to 88 s each on 16 vCPUs (AMD EPYC, Intel Xeon).", "rev-vdW-DF2 force constants of an adsorbate by finite differences in the DFT code, 3 runs (90 atoms): 737 to 3,314 s each on 16 vCPUs (AMD EPYC, Intel Xeon)."]}